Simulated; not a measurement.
{"material": "amorphous Al₅₅Zr₂₈Hf₁₇ oxynitride with 37% N", "family": "amorphous high-κ oxides", "design": {"base": "Al", "second": "Zr", "second_percent": 28, "third": "Hf", "third_percent": 17, "fourth": null, "fourth_percent": 0, "nitrogen": 37}, "nominal_atomic_percent": {"Al": 22.4, "Hf": 6.92, "N": 21.93, "O": 37.35, "Zr": 11.4}, "method": "One cell of this glass, which learned potentials quenched from the melt and DFT then relaxed. One cell's values scatter about the glass's. Springs kept the hot anions from pairing. So fast a quench leaves more disorder than a real glass has, and the composition may really crystallise or unmix. VASP then calculated the cells in r²SCAN+rVV10 at one k-point, without spin. A cell counts as relaxed if no force is over 0.15 eV/Å. A learned potential proposes how the ions follow a strain or a field, and directions in which it slides are pinned. That can leave one cell's modulus a fifth too high. The moduli are Voigt's averages, an upper bound. Neighbours are counted within 1.32 times the cation's usual distance to its three nearest anions, and their means are over the cations. The mean bond length averages each kind of bond's median. The formation energy is from the elements' crystals and molecules, whose runs had their own cutoff and k-meshes, with no correction. The electrons' responses are plain r²SCAN's. The spectrum is of independent electrons on a finer mesh, with the empty bands raised by HSE06's shift. Tauc's line is fitted where α is 30,000 to 200,000 per cm, and no gap is given where it ends well below the cells' lowest transitions. The index is at 633 nm, from ε∞ in a finite field, with that spectrum's dispersion.", "check_against_measurements": {"summary": "Against measurements on dense films and bulk glasses of oxides and oxynitrides, this method's mean error, and its root-mean-square error in a change, were: density 1% low and 5% (45 cases); Young's modulus 18% low and 21% (29 cases); index 1% high and 3% (34 cases); dielectric constant κ 3% low and 37% (76 cases); Tauc gap 13% low and 23% (31 cases, and 1 with no value). Over amorphous materials of all sorts, they were 1% high and 2% for 50 bond lengths, and 1% high and 13% for 53 coordination numbers. No formation energy or thermal conductivity was compared.", "properties": {"density": {"bar": "met", "least_change_taken_as_resolved": "12%"}, "Young's modulus": {"bar": "missed, with an error in a change of 21% (23% among films), against a bar of 11% and 64% for predicting no change", "least_change_taken_as_resolved": "26%"}, "refractive index": {"bar": "missed, with an error in a change of 4.1% among films, against a bar of 3.5% and 19% for predicting no change", "least_change_taken_as_resolved": "7%"}, "dielectric constant κ": {"bar": "missed, with an error in a change of 37% (45% among films), against a bar of 15% and 90% for predicting no change", "least_change_taken_as_resolved": "57%"}, "Tauc gap": {"bar": "missed, with an error in a change of 23%, against a bar of 9% and 39% for predicting no change", "least_change_taken_as_resolved": "26%"}, "mean bond length": {"bar": "missed, with an error in a change of 2.7% among films, against a bar of 2% and 22% for predicting no change", "least_change_taken_as_resolved": "4%"}, "mean coordination number": {"bar": "missed, with an error in a change of 13% (15% among films), against a bar of 10% and 69% for predicting no change", "least_change_taken_as_resolved": "17%"}}}, "atoms_in_the_cell": {"Al": 24, "Hf": 7, "N": 22, "O": 39, "Zr": 11}, "density_g_per_cm3": 5.133, "youngs_modulus_gpa": 169.214, "mean_coordination": 4.976, "mean_bond_length_angstrom": 1.989, "formation_energy_ev_per_atom": -2.695, "static_dielectric_constant": 14.594, "refractive_index": 2.12, "tauc_gap_ev": 3.885, "bulk_modulus_gpa": 133.541, "shear_modulus_gpa": 65.647, "electronic_dielectric_constant": 4.306, "hse06_gap_between_levels_at_gamma_ev": 3.954, "failures": [], "structure_from_the_learned_potential": {"cubic_cell_side_angstrom": 10.75, "positions_angstrom": {"Al": [[9.938, 4.003, 4.24], [1.999, 9.496, 1.372], [0.406, 5.623, 2.318], [4.218, 3.763, 0.763], [5.369, 9.944, 6.606], [1.384, 5.875, 5.054], [0.763, 10.736, 7.817], [6.718, 3.207, 10.324], [5.795, 1.945, 2.605], [7.672, 5.716, 7.032], [2.685, 6.836, 0.625], [4.211, 6.862, 5.944], [3.548, 0.5, 4.099], [0.02, 7.715, 7.675], [9.806, 2.568, 10.355], [2.294, 8.183, 3.842], [2.128, 9.091, 9.611], [3.085, 4.383, 7.293], [7.817, 0.471, 1.135], [6.267, 0.556, 9.044], [10.582, 6.987, 10.707], [5.779, 3.511, 7.927], [3.775, 1.277, 7.101], [8.557, 1.817, 4.057]], "Hf": [[0.122, 4.798, 7.8], [9.412, 7.531, 4.827], [8.247, 4.572, 1.785], [8.718, 10.213, 6.532], [1.136, 2.207, 2.331], [7.573, 8.237, 8.811], [7.914, 7.697, 1.196]], "N": [[9.104, 8.18, 6.962], [10.216, 3.615, 6.046], [6.289, 7.738, 10.423], [8.214, 3.676, 3.683], [1.867, 4.189, 8.606], [10.43, 1.758, 3.878], [9.079, 8.174, 10.129], [9.174, 9.733, 4.554], [7.434, 0.984, 2.871], [4.652, 0.444, 2.642], [6.372, 0.182, 0.062], [5.976, 3.188, 1.23], [6.822, 4.096, 6.564], [0.869, 8.608, 0.224], [9.458, 6.211, 1.35], [2.385, 1.982, 4.125], [3.102, 8.093, 2.128], [4.177, 5.686, 0.736], [2.009, 1.381, 7.439], [2.189, 4.288, 5.686], [4.818, 5.874, 4.315], [6.914, 2.241, 8.718]], "O": [[0.096, 6.526, 8.99], [4.375, 0.444, 5.668], [9.73, 10.573, 8.367], [3.703, 2.615, 10.26], [10.161, 2.783, 8.66], [0.671, 2.545, 0.318], [8.83, 4.911, 8.051], [9.201, 1.062, 0.233], [3.174, 10.003, 0.088], [5.758, 4.494, 9.426], [6.78, 9.912, 5.513], [0.376, 6.442, 6.459], [3.17, 7.562, 9.772], [8.282, 1.481, 5.837], [1.176, 5.987, 0.758], [10.433, 5.76, 4.116], [6.624, 6.705, 7.99], [0.149, 0.17, 6.109], [7.063, 10.031, 8.004], [2.603, 7.209, 5.263], [0.494, 8.221, 3.853], [8.443, 3.608, 0.029], [2.909, 3.373, 1.989], [4.788, 0.221, 8.093], [10.626, 3.91, 2.472], [2.396, 9.897, 4.265], [5.265, 3.093, 3.952], [6.814, 5.908, 2.073], [6.039, 8.57, 2.286], [1.061, 0.101, 2.069], [4.247, 2.983, 7.294], [1.981, 5.573, 3.317], [4.139, 5.791, 7.394], [1.156, 0.141, 9.602], [1.267, 8.961, 7.989], [8.161, 7.791, 3.32], [4.79, 8.352, 6.551], [8.604, 9.652, 1.505], [7.918, 6.159, 5.353]], "Zr": [[7.316, 9.693, 3.624], [10.094, 9.976, 10.421], [1.056, 2.283, 5.737], [4.988, 6.472, 9.483], [0.289, 10.4, 4.093], [6.55, 4.637, 4.625], [4.951, 6.746, 2.394], [1.977, 2.343, 9.441], [4.935, 9.938, 1.079], [8.517, 2.887, 7.285], [3.339, 3.979, 3.917]]}}, "structure_relaxed_by_dft": {"cubic_cell_side_angstrom": 10.743, "positions_angstrom": {"Al": [[9.92, 4.004, 4.233], [1.997, 9.499, 1.365], [0.392, 5.609, 2.3], [4.217, 3.763, 0.762], [5.387, 9.944, 6.602], [1.385, 5.882, 5.03], [0.755, 10.726, 7.827], [6.716, 3.202, 10.314], [5.792, 1.955, 2.608], [7.669, 5.716, 7.036], [2.68, 6.831, 0.634], [4.215, 6.862, 5.945], [3.543, 0.519, 4.093], [0.012, 7.708, 7.668], [9.798, 2.563, 10.344], [2.303, 8.186, 3.835], [2.127, 9.068, 9.6], [3.086, 4.376, 7.272], [7.821, 0.472, 1.142], [6.269, 0.552, 9.036], [10.566, 6.983, 10.695], [5.771, 3.509, 7.917], [3.778, 1.266, 7.095], [8.543, 1.818, 4.062]], "Hf": [[0.111, 4.808, 7.787], [9.425, 7.511, 4.843], [8.225, 4.555, 1.78], [8.722, 10.21, 6.537], [1.123, 2.208, 2.319], [7.564, 8.232, 8.811], [7.91, 7.685, 1.213]], "N": [[9.081, 8.165, 6.972], [10.194, 3.627, 6.038], [6.272, 7.736, 10.432], [8.195, 3.668, 3.669], [1.852, 4.154, 8.565], [10.422, 1.752, 3.89], [9.069, 8.162, 10.133], [9.188, 9.704, 4.561], [7.425, 0.982, 2.872], [4.623, 0.479, 2.616], [6.383, 0.177, 0.063], [5.985, 3.205, 1.236], [6.818, 4.101, 6.56], [0.873, 8.596, 0.221], [9.444, 6.193, 1.335], [2.371, 1.991, 4.136], [3.095, 8.098, 2.116], [4.173, 5.68, 0.742], [2.012, 1.35, 7.438], [2.186, 4.297, 5.67], [4.825, 5.888, 4.316], [6.911, 2.239, 8.708]], "O": [[0.113, 6.523, 8.977], [4.382, 0.44, 5.658], [9.713, 10.57, 8.377], [3.703, 2.616, 10.244], [10.152, 2.784, 8.651], [0.669, 2.562, 0.314], [8.82, 4.907, 8.06], [9.204, 1.063, 0.247], [3.173, 9.993, 0.073], [5.743, 4.479, 9.424], [6.79, 9.905, 5.508], [0.358, 6.454, 6.425], [3.161, 7.546, 9.762], [8.265, 1.474, 5.833], [1.172, 5.987, 0.751], [10.429, 5.749, 4.096], [6.623, 6.687, 8.002], [0.133, 0.17, 6.125], [7.061, 10.027, 7.993], [2.612, 7.203, 5.251], [0.51, 8.206, 3.855], [8.44, 3.6, 0.023], [2.91, 3.346, 1.981], [4.789, 0.213, 8.087], [10.604, 3.897, 2.465], [2.4, 9.9, 4.241], [5.263, 3.1, 3.954], [6.803, 5.904, 2.087], [6.028, 8.581, 2.309], [1.057, 0.115, 2.053], [4.243, 2.977, 7.274], [1.98, 5.555, 3.298], [4.134, 5.783, 7.386], [1.141, 0.148, 9.609], [1.256, 8.954, 7.986], [8.171, 7.768, 3.319], [4.803, 8.348, 6.556], [8.598, 9.642, 1.512], [7.936, 6.14, 5.356]], "Zr": [[7.344, 9.674, 3.624], [10.081, 9.962, 10.431], [1.057, 2.29, 5.755], [4.975, 6.457, 9.476], [0.295, 10.402, 4.1], [6.555, 4.65, 4.615], [4.95, 6.755, 2.394], [1.971, 2.331, 9.438], [4.932, 9.948, 1.076], [8.508, 2.891, 7.278], [3.334, 3.977, 3.908]]}}, "run_times": ["melt and quench on the learned potential PET-MAD-S 1.6 (with VASP's single points, to correct its pressure), 6 runs (98 to 103 atoms): 5,590 to 6,085 s each on 4 vCPUs (AMD EPYC).", "r²SCAN+rVV10 relaxation in VASP, 6 runs (98 to 103 atoms): 225 to 443 s each on 16 vCPUs (AMD EPYC, Intel Xeon).", "r²SCAN response to a field in VASP, 4 runs (98 to 103 atoms): 1,188 to 1,654 s each on 16 vCPUs (AMD EPYC).", "r²SCAN+rVV10 force constants in VASP, 4 runs (98 to 103 atoms): 454 to 586 s each on 16 vCPUs (AMD EPYC, Intel Xeon).", "r²SCAN+rVV10 elastic constants in VASP, 6 runs (98 to 103 atoms): 639 to 1,092 s each on 16 vCPUs (AMD EPYC, Intel Xeon).", "HSE06 levels in VASP, 4 runs (98 to 103 atoms): 170 to 267 s each on 16 vCPUs (AMD EPYC, Intel Xeon).", "r²SCAN optical spectrum in VASP, 4 runs (98 to 103 atoms): 413 to 584 s each on 16 vCPUs (AMD EPYC, Intel Xeon)."]}